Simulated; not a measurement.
{"film": "silicon-rich hydrogenated amorphous silicon nitride (SiN:H) with 13% H", "gas": "He", "method": "Plane-wave PAW DFT in VASP 6.6.1, at Γ, in fixed periodic cells with one neutral molecule or atom of the gas. The learned potential PET-MAD-S 1.6, with D3, proposed the sites and paths, and chose the optimiser's steps. Any structure here was then relaxed on r²SCAN+rVV10's own forces, with a cutoff of 400 eV and VASP's standard PAW datasets for most non-metals. Those settings also gave the vibrations, and leave multiple bonds such as N₂'s about 1% too long. Energies are single points at those structures, with more accurate datasets and a cutoff of 600 eV, in r²SCAN+rVV10, rev-vdW-DF2, PBE0-D3(BJ) and r²SCAN. The last lacks long-range dispersion, and any of them may prefer another site or path than the first's. Spin is assumed to be absent. Energies have no zero-point or thermal term, unless they say so.", "cells": "The film is modelled by 5 periodic cells, with no surface, which were chosen from 12 for a low energy and a wide gap. Each was built from chosen groups, with no dangling bond, by Wooten, Winer and Weaire's bond switching on our own rough springs, at a chosen 2.6 g/cm³, so its chemistry is assumed, and a deposited film has more defects. The learned potential PET-MAD-S 1.6 then relaxed each, with or without a brief anneal, and kept whichever of 50 or more local disturbances lowered it, and r²SCAN+rVV10 relaxed it to zero stress. This case tried 5 of them, with their atoms relaxed again in VASP.", "check_against_measurements": "This case has no verdict of its own. r²SCAN+rVV10's medians, with zero-point energy, were compared with measurements by marks that were set beforehand. Plain, melt-quenched amorphous SiO₂ passes, against silica glass. For He, Ne, H₂, O₂, Ar and N₂ the barriers to diffusion are off by 0.11 eV (14%) on average, and the permeabilities, at 200 to 1,000 °C, by a factor of 5. With Kr too, the permeabilities' activation energies are off by 0.16 eV (19%). Ar's barriers are too high, and O₂'s and N₂'s too low. SiO₂ of ordinary density that was built by bond switching is too open: its permeabilities are about 30 times too high, and their activation energies just miss their mark of 25%. A looser set of four barriers to diffusion, whose real films may differ from these cells, is off by 44%, and misses its mark of 35%. He's in amorphous ZrSiO₄ is within 1%, and water's is too low by under 10% in SiO₂ and by about a quarter in porous SiCOH, but H₂'s in hydrogenated carbon is six times too high. Against membranes that probably have pores or defects, with no mark, the activation energies of He and H₂ in SiC:H are six to eight times too high, and in the most methylated SiCOH, He's is about 20% too high and CO₂'s a third of the measured one. So a deposited film may pass a gas far more easily than these cells do.", "known_errors": "These are of the barrier to permeation in r²SCAN+rVV10, with percentages of the values' mean size. A case's cells scatter by 0.42 eV (37%) on average, as a standard deviation, so a median of five is itself rough. In cells of 22 films, nearly all of light elements, eight k-points or single points in a second code (our DFT code) each moved it by under 0.01 eV (under 1%) on average. Relaxing at the final settings moved it by 0.02 eV (1%), mostly through one cell that fell by a fifth. In the learned potential, eight copies of the cell with one molecule lowered it by 0.04 eV (3%) on average, and by up to 0.12 eV, in the 20 that converged. A harder search from another seed gave the same value, to 0.03 eV, in 24 of 28 cells, a lower one in two, a higher one in one, and no path in one. ", "film_alone": {"atoms_in_a_cell": {"Si": 52, "N": 56, "H": 16}, "density_g_per_cm3": 2.62, "median_gap_at_Γ_eV": {"r²SCAN+rVV10": 2.65, "rev-vdW-DF2": 2.35, "PBE0-D3(BJ)": 4.08, "r²SCAN": 2.67}}, "definitions": "A cell's path is the lowest that was found on which the gas can go on without end, in any one direction, through the periodic film. A window is a narrow place between two voids, and a top is a maximum of the energy along a path. The barrier to permeation is the highest top's energy minus the free gas's, and is negative where the whole path lies below that. The barrier to diffusion is that top's energy minus the cell's lowest site's, for a gas that has come to equilibrium among the sites. The gas has to stay whole, with no new covalent bond, though it may bind to a metal's ion, and H₂O, NH₃, HF and H₂ to any cation. Nothing here includes pinholes, cracks, grain boundaries, pores wider than a cell or transport after a reaction, any of which can carry far more in a real film. The potential searched the windows, dropping any hop in which the gas reacts, and it alone shows that a path joins up. DFT converged those of its tops that could be the highest, and their rivals, and then relaxed to both sides of the highest. A ring is a loop of the film's bonds at that top. The gas is followed in straight lines from the top to the minima on both sides, and may cross the smallest ring well before or after the top, which counts only if that ring is still whole. A larger ring is also named if one was found around the gas at the top. A top's lowest vibration is taken for the one along the path, and is left out. The gas's vibrations are harmonic, with the film held. One whose force constant is negative or under 0.05 eV/Å² is listed as soft, and is raised to that wherever it's used. The film's strain energy is that of its atoms as they stand, with the gas taken away, minus the relaxed film's. Two of the film's atoms count as bonded up to 0.33 Å beyond their covalent radii's sum, but not a metal to a metal, Si or Ge, nor two cations that only share an edge. A bond is listed as broken or made only if their distance also changes by more than 0.5 Å.", "cells_with_a_value": 5, "median_barrier_to_permeation_eV": {"r²SCAN+rVV10": 1.28, "rev-vdW-DF2": 1.3, "PBE0-D3(BJ)": 1.2, "r²SCAN": 1.33}, "methods_with_dispersion_agree_on_that": {"on_the_sign": true, "spread_eV": 0.1, "as_a_percent_of_r²SCAN+rVV10's": 8}, "median_barrier_to_diffusion_eV": {"r²SCAN+rVV10": 1.24, "rev-vdW-DF2": 1.24, "PBE0-D3(BJ)": 1.17, "r²SCAN": 1.23}, "r²SCAN+rVV10's_medians_with_the_gas's_zero-point_energy_eV": {"permeation": 1.36, "diffusion": 1.28}, "rough_permeability": {"about": "By transition-state theory at each cell's highest top alone: (kT/h) × (q_top/q_gas) × exp(−E/kT) × L²/(3V) ÷ RT. E is the barrier to permeation with no zero-point energy, L the path's repeat and V the cell's volume. q_top is the partition function of the gas's vibrations there, less the lowest, and q_gas the free ideal gas's in a unit volume, both from the bottoms of their wells. Every method takes r²SCAN+rVV10's vibrations. For a dilute gas, the flux through a film is this times the difference in pressure, divided by the thickness. It leaves out other paths and tops, tunnelling, the film's own motion and any change in the film on heating. It's therefore uncertain by a power of ten at best, and by many where the barrier is high, the film is cold or the cells differ.", "median_log10_of_mol_per_m_s_Pa": {"25 °C": {"r²SCAN+rVV10": -35.9, "rev-vdW-DF2": -36.2, "PBE0-D3(BJ)": -34.6, "r²SCAN": -36.8}, "200 °C": {"r²SCAN+rVV10": -27.6, "rev-vdW-DF2": -27.8, "PBE0-D3(BJ)": -26.8, "r²SCAN": -28.2}, "400 °C": {"r²SCAN+rVV10": -23.4, "rev-vdW-DF2": -23.6, "PBE0-D3(BJ)": -22.8, "r²SCAN": -23.8}}, "r²SCAN+rVV10's_in_each_cell": {"25 °C": [-49.8, -43.1, -33.9, -35.9, -30.6], "200 °C": [-36.5, -32.1, -26.2, -27.6, -24.2], "400 °C": [-29.7, -26.6, -22.3, -23.4, -21.0]}}, "by_cell": {"cell 1": {"search": "The potential tried 74 windows and relaxed 29 hops among 25 sites, in 12,770 force calls. The path repeats after 11.2 Å. DFT was run at 1 of its 7 tops, and at 5 of rival paths.", "highest_top": {"energy_above_the_free_gas_eV": {"r²SCAN+rVV10": 2.07, "rev-vdW-DF2": 2.13, "PBE0-D3(BJ)": 1.95, "r²SCAN": 2.11}, "r²SCAN+rVV10": {"it_is": "a converged saddle", "zero-point_energy_above_the_free_gas's_eV": 0.1, "gas's_wavenumbers_per_cm": [750, 940], "nearest_contacts_Å": "He···N 2.01, He···N 2.05, He···N 2.09, He···Si 2.12, He···Si 2.13, He···Si 2.19", "gas's_Bader_charge": -0.07, "from_its_centre_to_the_untouched_film's_nearest_atom_Å": 1.87, "film's_largest_move_Å": "H 1.79", "film's_strain_energy_eV": 0.26, "film's_bonds_changed": "none", "film's_atoms_within_4_Å_of_that_centre": "N -1.71 0.91 0.57; N 1.69 -1.17 -0.09; N 0.12 0.64 -1.99; Si 1.55 -0.32 1.41; Si -1.55 -0.82 1.21; Si -1.38 1.28 -1.11; H 1.59 1.10 1.07; N -0.01 -0.71 2.10; Si 1.56 -0.37 -1.62; H 1.27 2.93 -0.87; N -2.76 0.51 -1.81; Si 1.80 -2.83 0.27; Si -1.34 -3.17 0.56; H 1.81 2.90 0.95; N 1.71 -1.75 -2.70; N -1.64 3.02 -1.35; N 0.32 -3.69 0.57; Si -2.97 1.89 1.30; Si -0.02 -0.41 3.77; N 2.86 -0.72 2.43; N -3.11 -1.17 1.99; Si 0.06 1.02 -3.74; Si 3.19 1.46 -1.74"}}, "barrier_to_diffusion_eV": {"r²SCAN+rVV10": 2.12, "rev-vdW-DF2": 2.19, "PBE0-D3(BJ)": 2.0, "r²SCAN": 2.1}, "the_step_across_that_top_in_r²SCAN+rVV10": {"gas's_move_Å": 6.4, "film's_largest_move_Å": 0.1, "smallest_ring_found_that_the_gas_passes_through": "Si₄N₄", "top_above_the_minima_on_its_two_sides,_at_the_relaxations'_settings_eV": [2.08, 1.88]}}, "cell 2": {"search": "The potential tried 73 windows and relaxed 22 hops among 21 sites, in 11,195 force calls. The path repeats after 11.2 Å. DFT was run at 3 of its 4 tops, and at 2 of rival paths.", "highest_top": {"energy_above_the_free_gas_eV": {"r²SCAN+rVV10": 1.7, "rev-vdW-DF2": 1.7, "PBE0-D3(BJ)": 1.62, "r²SCAN": 1.75}, "r²SCAN+rVV10": {"it_is": "a converged saddle", "zero-point_energy_above_the_free_gas's_eV": 0.08, "gas's_wavenumbers_per_cm": [510, 780], "nearest_contacts_Å": "He···H 1.72, He···N 2.13, He···N 2.22, He···Si 2.34, He···N 2.46, He···Si 2.46", "gas's_Bader_charge": -0.06, "from_its_centre_to_the_untouched_film's_nearest_atom_Å": 1.08, "film's_largest_move_Å": "H 0.66", "film's_strain_energy_eV": 0.52, "film's_bonds_changed": "none", "film's_atoms_within_4_Å_of_that_centre": "H 0.29 -0.29 1.67; N -1.47 0.03 -1.54; N 1.29 1.38 -1.16; Si -0.87 -1.18 1.82; N 1.88 -1.47 -0.60; Si -0.22 1.20 -2.14; Si 2.44 0.14 -0.29; N -2.36 -0.41 1.19; N -0.30 -2.59 0.92; Si -2.77 0.24 -0.42; Si 1.48 -2.50 0.74; N 2.71 0.16 1.58; H -0.09 1.59 2.73; Si -1.45 -1.51 -2.43; N 0.23 -1.57 -2.85; Si 1.49 -2.34 -2.03; Si 1.56 3.10 -0.76; H 0.96 3.38 0.56; N -3.04 1.95 -0.35; N -0.99 2.77 -2.14; Si 2.65 -1.51 2.37; N -0.01 0.91 -3.85"}}, "barrier_to_diffusion_eV": {"r²SCAN+rVV10": 1.7, "rev-vdW-DF2": 1.7, "PBE0-D3(BJ)": 1.63, "r²SCAN": 1.7}, "the_step_across_that_top_in_r²SCAN+rVV10": {"gas's_move_Å": 5.3, "film's_largest_move_Å": 0.2, "smallest_ring_found_that_the_gas_passes_through": "Si₅N₅", "top_above_the_minima_on_its_two_sides,_at_the_relaxations'_settings_eV": [1.71, 0.2]}}, "cell 3": {"search": "The potential tried 72 windows and relaxed 23 hops among 25 sites, in 10,629 force calls. The path repeats after 16.2 Å. DFT was run at 2 of its 9 tops, and at 0 of rival paths.", "highest_top": {"energy_above_the_free_gas_eV": {"r²SCAN+rVV10": 1.19, "rev-vdW-DF2": 1.21, "PBE0-D3(BJ)": 1.14, "r²SCAN": 1.25}, "r²SCAN+rVV10": {"it_is": "a converged saddle", "zero-point_energy_above_the_free_gas's_eV": 0.07, "gas's_wavenumbers_per_cm": [310, 770], "nearest_contacts_Å": "He···N 2.12, He···Si 2.24, He···N 2.34, He···Si 2.45, He···Si 2.62, He···Si 2.63", "gas's_Bader_charge": -0.05, "from_its_centre_to_the_untouched_film's_nearest_atom_Å": 1.85, "film's_largest_move_Å": "N 0.28", "film's_strain_energy_eV": 0.24, "film's_bonds_changed": "none", "film's_atoms_within_4_Å_of_that_centre": "N -1.53 -0.68 -1.30; Si 2.06 0.42 0.77; N 1.35 -0.84 1.72; Si 0.47 2.10 1.18; Si -2.61 -0.26 0.00; Si -0.77 -2.24 -1.15; N 2.62 -0.34 -0.71; Si -1.19 2.49 -0.47; N -2.43 1.46 0.19; Si 0.91 -2.40 1.22; N -0.67 -2.72 0.50; H -2.38 -0.95 1.28; N 0.68 -2.03 -2.08; N 0.01 1.28 2.71; Si -1.60 0.43 -2.64; N -1.12 2.06 -2.14; Si 2.27 -1.92 -1.40; Si 0.84 -0.17 3.23; N 2.04 -3.00 -0.03; N -0.45 -0.11 -3.81; N 3.26 1.32 1.70; H 2.65 1.63 -2.46; Si 3.55 0.90 -1.53"}}, "barrier_to_diffusion_eV": {"r²SCAN+rVV10": 1.21, "rev-vdW-DF2": 1.23, "PBE0-D3(BJ)": 1.17, "r²SCAN": 1.22}, "the_step_across_that_top_in_r²SCAN+rVV10": {"gas's_move_Å": 6.1, "film's_largest_move_Å": 0.1, "smallest_ring_found_that_the_gas_passes_through": "Si₆N₄", "top_above_the_minima_on_its_two_sides,_at_the_relaxations'_settings_eV": [0.8, 0.6]}}, "cell 4": {"search": "The potential tried 73 windows and relaxed 21 hops among 23 sites, in 8,527 force calls. The path repeats after 11.4 Å. DFT was run at 1 of its 6 tops, and at 5 of rival paths.", "highest_top": {"energy_above_the_free_gas_eV": {"r²SCAN+rVV10": 1.28, "rev-vdW-DF2": 1.3, "PBE0-D3(BJ)": 1.2, "r²SCAN": 1.33}, "r²SCAN+rVV10": {"it_is": "a converged saddle", "zero-point_energy_above_the_free_gas's_eV": 0.08, "gas's_wavenumbers_per_cm": [490, 760], "nearest_contacts_Å": "He···N 2.14, He···Si 2.21, He···N 2.26, He···N 2.29, He···Si 2.48, He···Si 2.50", "gas's_Bader_charge": -0.06, "from_its_centre_to_the_untouched_film's_nearest_atom_Å": 1.89, "film's_largest_move_Å": "N 0.26", "film's_strain_energy_eV": 0.2, "film's_bonds_changed": "none", "film's_atoms_within_4_Å_of_that_centre": "N -0.13 2.01 -0.72; Si 0.35 -1.63 -1.45; N -0.85 -0.94 1.87; N 1.28 0.88 1.69; Si 0.55 2.26 0.85; Si -0.49 -2.29 0.89; N 0.94 -0.14 -2.36; H -2.47 0.92 -0.46; Si 1.01 1.56 -1.93; Si 0.25 0.07 2.82; Si -1.84 2.18 -0.92; N 1.86 -2.26 -0.93; Si -2.45 -0.42 2.25; H -2.80 0.93 1.80; N -0.59 2.88 1.98; Si 2.86 2.25 -0.58; N 0.90 -3.23 1.56; Si 2.94 1.25 2.03; N 1.92 3.27 0.61; N -0.31 -2.74 -2.71; N -1.87 -3.37 0.75; N 3.75 1.07 0.48"}}, "barrier_to_diffusion_eV": {"r²SCAN+rVV10": 1.24, "rev-vdW-DF2": 1.24, "PBE0-D3(BJ)": 1.16, "r²SCAN": 1.23}, "the_step_across_that_top_in_r²SCAN+rVV10": {"gas's_move_Å": 6.2, "film's_largest_move_Å": 0.3, "smallest_ring_found_that_the_gas_passes_through": "Si₆N₆", "top_above_the_minima_on_its_two_sides,_at_the_relaxations'_settings_eV": [0.97, 1.22]}}, "cell 5": {"search": "The potential tried 71 windows and relaxed 15 hops among 19 sites, in 8,685 force calls. The path repeats after 11.2 Å. DFT was run at 1 of its 4 tops, and at 0 of rival paths.", "highest_top": {"energy_above_the_free_gas_eV": {"r²SCAN+rVV10": 0.98, "rev-vdW-DF2": 1.01, "PBE0-D3(BJ)": 0.9, "r²SCAN": 1.03}, "r²SCAN+rVV10": {"it_is": "a converged saddle", "zero-point_energy_above_the_free_gas's_eV": 0.06, "gas's_wavenumbers_per_cm": [350, 660], "nearest_contacts_Å": "He···H 1.87, He···H 2.20, He···N 2.29, He···Si 2.37, He···N 2.43, He···H 2.44", "gas's_Bader_charge": -0.05, "from_its_centre_to_the_untouched_film's_nearest_atom_Å": 1.33, "film's_largest_move_Å": "H 0.55", "film's_strain_energy_eV": 0.26, "film's_bonds_changed": "none", "film's_atoms_within_4_Å_of_that_centre": "H 0.57 -1.52 0.94; H -1.85 -0.90 -0.78; N -0.16 2.20 -0.64; Si -1.78 1.35 -0.80; N -2.41 -0.26 -0.20; H -0.75 -1.10 -2.04; Si 1.82 -1.70 0.16; H -0.91 0.08 2.67; Si 2.77 0.24 -1.07; H -1.71 1.06 -2.25; Si 1.36 2.16 -1.61; N 1.35 -2.93 -1.04; Si -0.03 3.48 0.57; Si -1.81 -1.02 3.07; N -1.40 -2.51 2.36; H 1.07 0.80 3.56; Si -1.36 -2.13 -2.91; Si -3.59 -1.30 0.68; N -2.85 2.63 -0.42; H 3.01 0.97 2.32"}}, "barrier_to_diffusion_eV": {"r²SCAN+rVV10": 1.01, "rev-vdW-DF2": 1.04, "PBE0-D3(BJ)": 0.93, "r²SCAN": 1.0}, "the_step_across_that_top_in_r²SCAN+rVV10": {"gas's_move_Å": 4.5, "film's_largest_move_Å": 0.4, "smallest_ring_found_that_the_gas_passes_through": "Si₉N₅", "top_above_the_minima_on_its_two_sides,_at_the_relaxations'_settings_eV": [0.66, 0.84]}}}, "run_times": ["r²SCAN+rVV10 relaxation and vibrations of the free gas, in VASP (1 atoms): 45 s on 16 vCPUs (AMD EPYC).", "single points in r²SCAN+rVV10, then rev-vdW-DF2, then r²SCAN, then PBE0-D3(BJ), in VASP, 16 runs (1 to 125 atoms): 185 to 1,717 s each on 16 vCPUs (AMD EPYC, Intel Xeon).", "r²SCAN+rVV10 relaxation of the film alone, in VASP, 6 runs (124 atoms): 188 to 286 s each on 16 vCPUs (AMD EPYC, Intel Xeon).", "the search for sites and paths with the learned potential PET-MAD-S 1.6, 5 runs (125 atoms): 1,114 to 2,518 s each on 16 vCPUs (AMD EPYC, Intel Xeon).", "r²SCAN+rVV10 relaxation of the gas at a site, in VASP, 18 runs (125 atoms): 134 to 408 s each on 16 vCPUs (AMD EPYC, Intel Xeon).", "r²SCAN+rVV10 search for the saddle at a top, in VASP, 20 runs (125 atoms): 261 to 762 s each on 16 vCPUs (AMD EPYC, Intel Xeon).", "r²SCAN+rVV10 relaxations from both sides of the highest top, in VASP, 5 runs (125 atoms): 1,037 to 2,105 s each on 16 vCPUs (AMD EPYC, Intel Xeon).", "single points in r²SCAN+rVV10, in VASP, 10 runs (124 atoms): 181 to 416 s each on 16 vCPUs (AMD EPYC, Intel Xeon).", "r²SCAN+rVV10 vibrations of the gas in the held film, in VASP, 10 runs (125 atoms): 260 to 458 s each on 16 vCPUs (AMD EPYC, Intel Xeon)."]}